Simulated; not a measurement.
{"formula": "CaPd2In4", "space_group": "Pnma", "property": "plasma frequency and Fermi velocity", "method": {"name": "r²SCAN", "program": "The DFT code and BoltzTraP2 26.3.1", "known_error": "In our tests on 28 metals, its plasma frequencies missed the measured ones by 13% in the median and were mostly too high, most of all in the magnets Fe and FeSn, at 1.7 and 2.6 times the measured."}, "notes": ["BoltzTraP2 interpolated the bands from 2938 irreducible k-points. The sums over the Fermi surface are at 300 K, without spin–orbit coupling. The plasma frequency is Drude's, unscreened. All electrons are taken to have one mean free path λ, which isn't calculated. Correlations that make electrons heavier are left out."], "values": {"plasma_frequency_eV": 4.31, "rms_fermi_velocity_1e5_m_per_s": 6.19, "resistivity_times_mean_free_path_1e-16_ohm_m2": 17.5, "lowest_plasma_frequency_eV": 2.94, "highest_plasma_frequency_eV": 5.79, "resistivity_times_mean_free_path_along_best_axis_1e-16_ohm_m2": 10.4, "resistivity_times_mean_free_path_along_worst_axis_1e-16_ohm_m2": 33.8}, "structure": {"cell": {"a": 18.293, "b": 4.544, "c": 7.311}, "sites": [["Ca", "4c", 0.1425, 0.25, 0.0406], ["Pd", "4c", 0.2172, 0.25, 0.5496], ["Pd", "4c", 0.4608, 0.25, 0.752], ["In", "4c", 0.0689, 0.25, 0.4874], ["In", "4c", 0.3084, 0.25, 0.2505], ["In", "4c", 0.3136, 0.25, 0.8404], ["In", "4c", 0.4654, 0.25, 0.3611]], "relaxed_in": "r²SCAN", "starting_structure": "a calculated one from the Alexandria database"}, "ground_state": {"method": "r²SCAN", "program": "dft", "energy_above_hull_meV_per_atom": 28, "magnetic_order": "none"}, "notes_on_the_results": {"notes": ["The plasma frequency is 5.79 eV along b, 3.70 along c and 2.94 along a, with a root mean square of 4.31. On their own k-mesh, these sums have 0.40 states per eV and atom at the Fermi level.", "The resistivity times λ is 10.4 × 10⁻¹⁶ Ω m² along b, 21.7 along c and 33.8 along a, with a harmonic mean of 17.5."]}, "run_times": {"this_property": ["r²SCAN single point with band energies, 16 runs (28 atoms, 84 k-points): from 52 s (bands at 78 k-points) to 5.9 min (bands at 320 k-points) on 16 vCPUs (Intel Xeon), summing to 50 min.", "BoltzTraP2, band interpolation and Boltzmann transport, 6 runs (28 atoms): from 3 s (17 bands, 33 irreducible k-points) to 58 s (18 bands, 2,938 irreducible k-points) on 4 vCPUs (AMD EPYC), summing to 86 s.", "Together these used 13 vCPU-hours."]}}